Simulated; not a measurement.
{"material": "amorphous Al₀.₅Ti₀.₅O₁.₅N₀.₁₇ on monolayer MoS₂", "family": "amorphous insulators on monolayer channels", "design": {"channel": "MoS2", "host": "Ti", "guest": "Al", "share": 0.5, "nitrogen": 0.1}, "what": "one periodic stack of amorphous Al₀.₅Ti₀.₅O₁.₅N₀.₁₇ and monolayer MoS₂, with two interfaces", "formula": "Al24Mo12Ti24H8N8O76S24", "method": "A stack is periodic, with one perfect trigonal prismatic sheet of 12 formula units between the two faces of a film of the insulator. The film was melted and quenched alone by the learned potential PET-MAD, with every mass set to 25 u, and four hydrogens on each face, which extra anions balance (two H₂O in an oxide). Restraints kept it within 21 Å, the anions apart, and each hydrogen on an anion near its face. That potential, with D3's dispersion, laid the sheet on the film and set the stack's height. Then r²SCAN+rVV10 relaxed its atoms for up to about eight steps at Γ, and r²SCAN at one other k-point lined up the sheet and the film's middle by the potentials at their atoms. The insulator's edges are medians over 6 cells of the glass alone, which PET-MAD quenched and r²SCAN relaxed. They are from PBE0 with 1/ε∞ of exact exchange, in one snapshot of PET-MAD's zero-point and 300 K vibrations. The sheet is cut from the 2H crystal, as r²SCAN+rVV10 relaxes that. Its edges are the free sheet's in HSE06, each moved as spin–orbit coupling moves r²SCAN's. The code is our DFT code, but for the crystal, the spin–orbit shifts and the glass's ε∞, which are VASP's.", "check_against_measurements": {"summary": "This method failed its check, against 20 barriers for holes by photoemission on MoS₂ and WS₂ of one or more layers. A change of insulator was 1.31 eV off (root mean square), where 0.5 was allowed and predicting no change gives 1.28. The values were 1.0 eV off, and the worst, one each of TiO₂ and ZnO, 2.5 eV. Three changes of channel on silica were 0.95 eV off, against 0.57. Six conduction edges by internal photoemission were from 0.4 eV too low to 1.4 eV too high. These figures are from before hydrogen was tethered to the anions in the melt. The channel's gap, which the barrier for electrons subtracts, is unchecked, as are the density, the permittivity and the bonds.", "properties": {}}, "caveats": ["The barriers rest on the dipoles of the film's faces, which the potential and the assumed amount of hydrogen set, and the standard errors leave that out. The potential feels no long-range field, and nothing keeps a film unpolarised. So a stack's barriers are for the film's middle, between faces whose own can differ by 2 eV. An insulator that is grown on a sheet may meet it quite differently, and its screening of the sheet's gap isn't included.", "A stack has a gap if r²SCAN gives it over 0.3 eV at its one k-point. The others are averaged in, and the mean is unsound if they are the majority.", "By our own rule, a cell is partly crystallised if its cations' strongest Bragg peak is over half a perfect crystal's. Glassy ones have 0.15 to 0.4 of it, and some lie between.", "The hybrid's gaps of these glasses can miss those of real films by about 2 eV either way. Silica's is 9.9 eV against a measured 8.9 (Afanas'ev and Stesmans, 2000).", "The quick quench leaves defects in some films, such as molecules of water, or silicon with under four anions."], "against_photoemission": "This very pair wasn't compared. In the check's Al₂O₃ on monolayer MoS₂, the insulator's conduction edge over the channel's valence edge is 0.31 eV above one group's measured value, and the barrier for holes is 0.61 eV below one group's measured value. In the check's Al₂O₃ on multilayer MoS₂, the barrier for holes is within 0.1 eV of the median of 2 series of measurements (whose values span 0.0 eV). In the check's TiO₂ on monolayer MoS₂, the barrier for holes is within 0.1 eV of one group's measured value. In the check's TiO₂ on multilayer MoS₂, the barrier for holes is 2.49 eV above one group's measured value. Those two groups' measurements conflict by about 2.5 eV, once the calculated change with thickness is allowed for. In the check's Al₀.₅₇Hf₀.₄₃O₁.₇₂ on multilayer MoS₂, the barrier for holes is 0.18 eV below one group's measured value. In the check's Al₀.₇₁Hf₀.₂₉O₁.₆₅ on multilayer MoS₂, the barrier for holes is 0.25 eV below one group's measured value. Nitrogen moves the valence edge, and this design may miss by another amount.", "this_stack": {"electron_barrier_ev": 0.982, "hole_barrier_ev": 1.796, "r2scan_gap_at_one_k_point_ev": 1.773}, "mean_of_all_stacks": {"electron_barrier_ev": 1.05, "hole_barrier_ev": 1.733, "percent_with_a_gap": 100.0}, "partly_crystallised": false, "strongest_bragg_peak_of_the_cations": 0.196, "closest_pair_across_without_hydrogen": {"atoms": "S–O", "angstrom": 2.97}, "hydrogens_on_no_anion": 0, "oxygens_with_two_or_more_hydrogens": 0, "quench_ps": 14.1, "structure_from_learned_potential": {"lattice_angstrom": [[11.0, 0.0, 0.0], [-5.5, 9.526, 0.0], [0.0, 0.0, 26.276]], "sites_fractional": [["Mo", 0.1631, 0.6779, 0.0623], ["S", 0.8299, 0.3459, 0.0025], ["S", 0.8292, 0.3454, 0.1212], ["Mo", 0.3294, 0.0121, 0.0619], ["S", 0.9972, 0.6781, 0.0034], ["S", 0.9959, 0.6784, 0.1214], ["Mo", 0.1626, 0.1787, 0.0617], ["S", 0.8301, 0.8469, 0.003], ["S", 0.8303, 0.8452, 0.1204], ["Mo", 0.3272, 0.5103, 0.0611], ["S", 0.996, 0.1789, 0.0028], ["S", 0.9963, 0.1792, 0.1211], ["Mo", 0.4956, 0.8456, 0.0616], ["S", 0.1614, 0.5117, 0.0026], ["S", 0.1624, 0.5111, 0.1211], ["Mo", 0.4954, 0.3458, 0.0615], ["S", 0.1631, 0.012, 0.0027], ["S", 0.1635, 0.013, 0.1211], ["Mo", 0.6625, 0.6788, 0.0614], ["S", 0.3284, 0.3445, 0.0021], ["S", 0.3288, 0.3457, 0.1206], ["Mo", 0.8298, 0.0129, 0.0619], ["S", 0.4954, 0.6785, 0.0024], ["S", 0.4935, 0.6766, 0.1197], ["Mo", 0.6635, 0.1798, 0.0616], ["S", 0.3287, 0.8451, 0.0029], ["S", 0.3297, 0.846, 0.1211], ["Mo", 0.829, 0.5114, 0.0622], ["S", 0.4958, 0.1784, 0.0026], ["S", 0.4967, 0.1801, 0.1209], ["Mo", 0.9972, 0.8456, 0.0619], ["S", 0.6633, 0.513, 0.0026], ["S", 0.6615, 0.5129, 0.1207], ["Mo", 0.9957, 0.3452, 0.0619], ["S", 0.6633, 0.0124, 0.0026], ["S", 0.6627, 0.014, 0.1203], ["O", 0.4346, 0.1271, 0.659], ["O", 0.1521, 0.5666, 0.2612], ["O", 0.5318, 0.7857, 0.7689], ["Ti", 0.6559, 0.3857, 0.4587], ["Al", 0.8375, 0.4096, 0.6783], ["Al", 0.3116, 0.1643, 0.6399], ["O", 0.6027, 0.0721, 0.5958], ["O", 0.8173, 0.511, 0.7269], ["O", 0.8411, 0.7267, 0.4314], ["O", 0.8454, 0.2131, 0.4423], ["O", 0.0966, 0.6877, 0.388], ["O", 0.7062, 0.3553, 0.631], ["Al", 0.5113, 0.8178, 0.4905], ["Ti", 0.9167, 0.3752, 0.4019], ["Ti", 0.0287, 0.0341, 0.3922], ["O", 0.5681, 0.5368, 0.7105], ["O", 0.3455, 0.7963, 0.6118], ["Al", 0.3173, 0.6647, 0.5627], ["Al", 0.7168, 0.8666, 0.7678], ["Ti", 0.635, 0.084, 0.4164], ["Ti", 0.7049, 0.8333, 0.2989], ["Ti", 0.9865, 0.879, 0.6937], ["Ti", 0.7478, 0.8145, 0.4138], ["O", 0.1214, 0.2704, 0.2744], ["O", 0.3138, 0.5173, 0.7044], ["O", 0.5242, 0.7855, 0.5568], ["Ti", 0.3682, 0.4058, 0.7607], ["Al", 0.607, 0.4665, 0.8524], ["O", 0.4334, 0.7581, 0.8827], ["O", 0.1003, 0.8112, 0.5863], ["O", 0.3768, 0.5354, 0.8017], ["O", 0.8252, 0.046, 0.7613], ["Ti", 0.1128, 0.659, 0.3165], ["Ti", 0.5491, 0.5004, 0.3581], ["Al", 0.9998, 0.6338, 0.7499], ["Al", 0.0063, 0.8984, 0.595], ["O", 0.8672, 0.5734, 0.5605], ["O", 0.0301, 0.4488, 0.3419], ["O", 0.3704, 0.4226, 0.3354], ["O", 0.4041, 0.3064, 0.2443], ["O", 0.2734, 0.1131, 0.3228], ["O", 0.8361, 0.4654, 0.4289], ["Ti", 0.8772, 0.7922, 0.8402], ["O", 0.5815, 0.219, 0.4322], ["O", 0.787, 0.7894, 0.7251], ["O", 0.311, 0.2958, 0.6851], ["Al", 0.8514, 0.146, 0.7058], ["O", 0.0655, 0.5278, 0.7669], ["Ti", 0.4354, 0.743, 0.7091], ["O", 0.1302, 0.2273, 0.4009], ["O", 0.8672, 0.2993, 0.2548], ["O", 0.26, 0.7157, 0.7015], ["O", 0.3466, 0.4502, 0.4968], ["O", 0.0147, 0.7636, 0.7973], ["O", 0.7355, 0.0233, 0.2895], ["N", 0.0393, 0.2643, 0.7192], ["O", 0.5419, 0.7163, 0.6547], ["Al", 0.6038, 0.1705, 0.6506], ["Ti", 0.6923, 0.4552, 0.5719], ["Al", 0.9152, 0.1357, 0.4833], ["Al", 0.1219, 0.2086, 0.6716], ["O", 0.0217, 0.4974, 0.6672], ["Ti", 0.7226, 0.1738, 0.2932], ["O", 0.3378, 0.7008, 0.3966], ["O", 0.8249, 0.1407, 0.54], ["O", 0.3291, 0.5194, 0.5916], ["O", 0.5378, 0.563, 0.8804], ["O", 0.9603, 0.6484, 0.2927], ["O", 0.3235, 0.7046, 0.4955], ["Al", 0.241, 0.3483, 0.5574], ["O", 0.5413, 0.1623, 0.2774], ["Ti", 0.5076, 0.6794, 0.8431], ["Al", 0.5232, 0.544, 0.4766], ["Al", 0.6747, 0.5157, 0.7556], ["N", 0.5819, 0.0043, 0.4813], ["N", 0.6555, 0.845, 0.2194], ["O", 0.6472, 0.6934, 0.3596], ["Al", 0.5711, 0.3331, 0.2567], ["Al", 0.013, 0.756, 0.4272], ["Ti", 0.0485, 0.3871, 0.278], ["O", 0.7116, 0.8058, 0.8307], ["O", 0.5106, 0.761, 0.3017], ["O", 0.0839, 0.7088, 0.4799], ["N", 0.2965, 0.8438, 0.3031], ["O", 0.5924, 0.7257, 0.4642], ["Ti", 0.0397, 0.125, 0.782], ["Al", 0.3824, 0.0391, 0.3174], ["Ti", 0.5359, 0.8843, 0.6162], ["O", 0.0789, 0.0256, 0.7406], ["Ti", 0.4225, 0.4758, 0.6424], ["O", 0.6066, 0.5398, 0.6181], ["O", 0.1054, 0.9378, 0.414], ["O", 0.3565, 0.3032, 0.5929], ["O", 0.6316, 0.9158, 0.3904], ["N", 0.052, 0.7566, 0.6931], ["O", 0.6191, 0.4968, 0.5162], ["O", 0.6599, 0.3768, 0.8903], ["Al", 0.0445, 0.6689, 0.5437], ["O", 0.6662, 0.299, 0.5278], ["O", 0.7661, 0.7292, 0.2679], ["O", 0.9454, 0.9781, 0.5533], ["O", 0.5211, 0.39, 0.7914], ["N", 0.5439, 0.448, 0.4236], ["O", 0.4817, 0.0169, 0.3664], ["Ti", 0.2811, 0.2699, 0.2943], ["Al", 0.1227, 0.463, 0.7178], ["N", 0.0948, 0.2501, 0.5081], ["O", 0.7544, 0.5956, 0.8147], ["Ti", 0.187, 0.356, 0.4534], ["O", 0.8965, 0.7505, 0.904], ["Ti", 0.9375, 0.1165, 0.5868], ["Al", 0.6587, 0.1348, 0.532], ["O", 0.8938, 0.9937, 0.4458], ["O", 0.7501, 0.2262, 0.6958], ["O", 0.8403, 0.0601, 0.6463], ["Al", 0.6895, 0.6875, 0.6657], ["O", 0.1336, 0.598, 0.5755], ["O", 0.1029, 0.2733, 0.6101], ["O", 0.8578, 0.793, 0.6353], ["O", 0.2203, 0.2642, 0.7936], ["O", 0.9802, 0.9841, 0.8326], ["O", 0.1015, 0.4658, 0.4408], ["O", 0.8743, 0.9253, 0.3524], ["O", 0.5377, 0.9283, 0.6847], ["O", 0.7164, 0.4537, 0.2229], ["Ti", 0.1481, 0.7008, 0.6453], ["Al", 0.1982, 0.658, 0.4414], ["Ti", 0.4524, 0.828, 0.3526], ["O", 0.6471, 0.4507, 0.3132], ["Al", 0.7884, 0.583, 0.27], ["O", 0.7693, 0.238, 0.358], ["N", 0.1124, 0.0408, 0.6432], ["H", 0.3163, 0.8243, 0.2669], ["H", 0.5829, 0.8752, 0.2163], ["H", 0.618, 0.7489, 0.2035], ["H", 0.7427, 0.9138, 0.2001], ["H", 0.6024, 0.3116, 0.9161], ["H", 0.4118, 0.7438, 0.9185], ["H", 0.1022, 0.8508, 0.7933], ["H", 0.8607, 0.6543, 0.9146]]}, "structure_after_r2scan": {"lattice_angstrom": [[11.0, 0.0, 0.0], [-5.5, 9.526, 0.0], [0.0, 0.0, 26.276]], "sites_fractional": [["Mo", 0.1587, 0.6956, 0.0628], ["S", 0.825, 0.3635, 0.0028], ["S", 0.8251, 0.3633, 0.1221], ["Mo", 0.3251, 0.0297, 0.0623], ["S", 0.9928, 0.6948, 0.0037], ["S", 0.9915, 0.696, 0.1221], ["Mo", 0.1584, 0.1959, 0.0619], ["S", 0.8261, 0.8645, 0.0025], ["S", 0.8267, 0.8625, 0.1203], ["Mo", 0.3234, 0.5279, 0.0613], ["S", 0.9915, 0.1964, 0.0026], ["S", 0.9919, 0.1962, 0.1216], ["Mo", 0.4915, 0.8634, 0.062], ["S", 0.157, 0.5293, 0.0025], ["S", 0.1583, 0.5281, 0.1218], ["Mo", 0.4917, 0.364, 0.062], ["S", 0.159, 0.0294, 0.0024], ["S", 0.1585, 0.0297, 0.1216], ["Mo", 0.6584, 0.6965, 0.0612], ["S", 0.3246, 0.362, 0.0021], ["S", 0.3244, 0.3628, 0.1213], ["Mo", 0.8252, 0.03, 0.062], ["S", 0.4907, 0.6963, 0.0022], ["S", 0.4893, 0.6939, 0.1201], ["Mo", 0.659, 0.1973, 0.0622], ["S", 0.3243, 0.8624, 0.003], ["S", 0.3257, 0.8634, 0.122], ["Mo", 0.8243, 0.5292, 0.0627], ["S", 0.4919, 0.1966, 0.0029], ["S", 0.4922, 0.1978, 0.1217], ["Mo", 0.9928, 0.8629, 0.0618], ["S", 0.6591, 0.5302, 0.0024], ["S", 0.6574, 0.5312, 0.1213], ["Mo", 0.991, 0.3627, 0.0622], ["S", 0.6585, 0.0303, 0.0027], ["S", 0.6584, 0.0306, 0.1214], ["O", 0.4329, 0.1188, 0.6591], ["O", 0.1589, 0.5623, 0.2624], ["O", 0.5335, 0.7838, 0.7681], ["Ti", 0.6548, 0.3747, 0.4585], ["Al", 0.8334, 0.405, 0.6781], ["Al", 0.311, 0.1571, 0.6396], ["O", 0.6034, 0.066, 0.5962], ["O", 0.8161, 0.5078, 0.727], ["O", 0.8444, 0.7225, 0.4321], ["O", 0.8481, 0.2067, 0.4427], ["O", 0.0986, 0.6841, 0.3879], ["O", 0.7012, 0.3484, 0.6313], ["Al", 0.5124, 0.8112, 0.4901], ["Ti", 0.9187, 0.3702, 0.4024], ["Ti", 0.0282, 0.0303, 0.3939], ["O", 0.5692, 0.5344, 0.7102], ["O", 0.3431, 0.7909, 0.6105], ["Al", 0.316, 0.6575, 0.5619], ["Al", 0.7188, 0.8666, 0.7676], ["Ti", 0.6406, 0.0783, 0.4161], ["Ti", 0.7092, 0.8287, 0.2995], ["Ti", 0.9881, 0.8756, 0.6929], ["Ti", 0.7485, 0.8076, 0.4145], ["O", 0.1263, 0.2648, 0.2752], ["O", 0.3169, 0.5105, 0.7031], ["O", 0.5226, 0.7774, 0.5567], ["Ti", 0.3654, 0.4018, 0.7604], ["Al", 0.6029, 0.4639, 0.8525], ["O", 0.431, 0.7603, 0.8798], ["O", 0.0964, 0.8011, 0.5858], ["O", 0.3737, 0.5337, 0.8001], ["O", 0.8245, 0.0461, 0.762], ["Ti", 0.1175, 0.6541, 0.3166], ["Ti", 0.556, 0.4958, 0.3569], ["Al", 0.9985, 0.6299, 0.7501], ["Al", 0.0052, 0.8916, 0.5939], ["O", 0.8655, 0.565, 0.5614], ["O", 0.0352, 0.4451, 0.343], ["O", 0.3772, 0.4177, 0.335], ["O", 0.4123, 0.3074, 0.2423], ["O", 0.2857, 0.1132, 0.3213], ["O", 0.835, 0.4582, 0.4292], ["Ti", 0.8737, 0.788, 0.8398], ["O", 0.5805, 0.2089, 0.432], ["O", 0.7881, 0.7894, 0.7246], ["O", 0.3102, 0.2866, 0.6856], ["Al", 0.8541, 0.1479, 0.7071], ["O", 0.0674, 0.5268, 0.7663], ["Ti", 0.436, 0.7378, 0.7084], ["O", 0.1292, 0.2243, 0.4016], ["O", 0.8735, 0.2963, 0.2566], ["O", 0.2559, 0.6981, 0.6989], ["O", 0.3465, 0.4427, 0.4967], ["O", 0.0116, 0.7596, 0.7967], ["O", 0.7397, 0.0191, 0.2913], ["N", 0.0418, 0.2661, 0.7201], ["O", 0.5435, 0.7143, 0.6544], ["Al", 0.6023, 0.1633, 0.6511], ["Ti", 0.6892, 0.448, 0.5716], ["Al", 0.9137, 0.1282, 0.4849], ["Al", 0.1181, 0.1938, 0.6752], ["O", 0.0167, 0.4923, 0.6661], ["Ti", 0.7266, 0.1698, 0.2936], ["O", 0.3379, 0.6952, 0.3959], ["O", 0.8284, 0.1407, 0.5417], ["O", 0.3288, 0.5131, 0.5916], ["O", 0.5339, 0.5619, 0.8792], ["O", 0.9663, 0.6452, 0.2922], ["O", 0.3242, 0.6989, 0.4949], ["Al", 0.2408, 0.3415, 0.5582], ["O", 0.5478, 0.1593, 0.2753], ["Ti", 0.5048, 0.6782, 0.8416], ["Al", 0.5228, 0.5357, 0.4757], ["Al", 0.6723, 0.5102, 0.7558], ["N", 0.5883, 0.9989, 0.4817], ["N", 0.658, 0.8426, 0.2202], ["O", 0.6523, 0.689, 0.3595], ["Al", 0.578, 0.3306, 0.2549], ["Al", 0.0169, 0.7542, 0.4271], ["Ti", 0.0553, 0.3827, 0.2795], ["O", 0.7096, 0.8025, 0.8301], ["O", 0.5145, 0.7539, 0.3023], ["O", 0.0846, 0.7031, 0.4798], ["N", 0.303, 0.8399, 0.3028], ["O", 0.5916, 0.7173, 0.464], ["Ti", 0.0384, 0.1265, 0.7825], ["Al", 0.3911, 0.036, 0.3152], ["Ti", 0.5326, 0.8768, 0.6153], ["O", 0.0758, 0.0339, 0.7363], ["Ti", 0.4214, 0.4679, 0.6426], ["O", 0.6062, 0.5358, 0.6181], ["O", 0.1087, 0.9364, 0.4148], ["O", 0.3581, 0.2972, 0.5929], ["O", 0.6346, 0.9096, 0.3908], ["N", 0.0548, 0.7536, 0.6932], ["O", 0.6176, 0.4892, 0.5157], ["O", 0.6546, 0.3736, 0.8904], ["Al", 0.0417, 0.6592, 0.543], ["O", 0.6654, 0.2918, 0.5281], ["O", 0.7711, 0.7253, 0.2682], ["O", 0.9418, 0.9723, 0.5537], ["O", 0.5185, 0.3866, 0.7913], ["N", 0.5469, 0.4417, 0.4227], ["O", 0.4917, 0.0147, 0.364], ["Ti", 0.2898, 0.267, 0.2926], ["Al", 0.1256, 0.4645, 0.7165], ["N", 0.0946, 0.2445, 0.5093], ["O", 0.7513, 0.5919, 0.8147], ["Ti", 0.1863, 0.3507, 0.4544], ["O", 0.8911, 0.7512, 0.9044], ["Ti", 0.9413, 0.1143, 0.5881], ["Al", 0.661, 0.1294, 0.5325], ["O", 0.8938, 0.9875, 0.447], ["O", 0.7482, 0.2223, 0.6963], ["O", 0.8498, 0.061, 0.6487], ["Al", 0.6901, 0.6837, 0.6657], ["O", 0.1323, 0.5897, 0.5748], ["O", 0.1069, 0.2654, 0.6121], ["O", 0.8588, 0.7869, 0.6354], ["O", 0.2201, 0.2595, 0.7944], ["O", 0.9784, 0.9784, 0.8296], ["O", 0.1011, 0.4607, 0.442], ["O", 0.877, 0.9207, 0.3531], ["O", 0.533, 0.9222, 0.6841], ["O", 0.723, 0.4524, 0.2215], ["Ti", 0.1448, 0.6933, 0.644], ["Al", 0.1988, 0.6529, 0.4409], ["Ti", 0.4552, 0.8227, 0.3521], ["O", 0.6546, 0.4459, 0.3122], ["Al", 0.7948, 0.5798, 0.269], ["O", 0.7726, 0.2347, 0.3587], ["N", 0.1127, 0.0314, 0.642], ["H", 0.32, 0.8162, 0.2668], ["H", 0.5827, 0.8696, 0.2177], ["H", 0.6227, 0.7472, 0.204], ["H", 0.744, 0.9135, 0.2008], ["H", 0.5983, 0.3038, 0.915], ["H", 0.4172, 0.7506, 0.9162], ["H", 0.1019, 0.8448, 0.7957], ["H", 0.8638, 0.6585, 0.9172]]}, "definitions": "The barrier for holes is the channel's valence edge less the insulator's, and that for electrons is the insulator's conduction edge less the channel's. By our own rule, the glass's valence edge passes over one filled level for every 20 anions, which in oxides usually puts it 0.2 to 0.7 eV under the highest, and with nitrogen can put it further. Its conduction edge passes over up to as many empty levels that are spread over fewer than ten atoms.", "run_times": ["r²SCAN and HSE06 on the channel in our DFT code, 2 runs (3 to 12 atoms): 8 to 30 s each on 16 vCPUs (AMD EPYC, Intel Xeon).", "melt, quench and vibrations of the glass with PET-MAD, 6 runs (112 atoms): 2,227 to 2,305 s each on 4 vCPUs (AMD EPYC).", "r²SCAN relaxation of the glass in our DFT code, 6 runs (112 atoms): 220 to 938 s each on 16 vCPUs (AMD EPYC).", "levels of the glass in our DFT code, once with HSE06 and twice with dielectric-dependent PBE0, 6 runs (112 atoms): 280 to 652 s each on 16 vCPUs (AMD EPYC).", "melt and quench of the film with PET-MAD, 16 runs (140 atoms): 2,239 to 4,542 s each on 4 vCPUs (AMD EPYC).", "relaxation of the sheet on the film with PET-MAD and D3, 16 runs (176 atoms): 409 to 1,082 s each on 4 vCPUs (AMD EPYC).", "r²SCAN+rVV10 relaxation of the stack in our DFT code, 16 runs (176 atoms): 71 to 265 s each on 16 vCPUs (AMD EPYC, Intel Xeon)."]}